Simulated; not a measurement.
{"formula": "PbMo3O6(PO4)2", "space_group": "P2_1/m", "property": "relaxed structure and formation energy", "method": {"name": "r²SCAN+U (U = 2.7 eV on Mo)", "program": "our DFT code", "known_error": "On oxides and halides with a U in our tests, it missed measured formation enthalpies by 0.03 eV per atom and volumes by 1% on average. Its competing phases and elements may have used any of our builds. Put on one zero, their energies agreed within 0.13 meV per atom in nine of ten, but about one magnetic run in fifty ended in another state."}, "notes": ["A learned potential took the relaxation's first steps, and DFT finished it. No distortion of lower symmetry was looked for, except any that an order of spins or orbitals brings, so the crystal may be unstable against one.", "The values with spin–orbit coupling rest on a further run, with no atom moved and the spins started along c. All the others leave it out. In our tests on six compounds, our DFT code and VASP differed by 0.01 eV per atom on average in the coupling's effect on the formation energy.", "The hull is built from a list of measured and predicted phases of these elements, in the same method. Most of those were relaxed by a learned potential and then loosely by DFT, which in a few left the potential's cell as it was.", "The energies of the metals with a U, and of O₂, F₂ and Cl₂, each have a shift that is fitted to measured formation enthalpies.", "A label such as Mo1 counts that element's sites, in the structure's order.", "The formation energy is relative to fcc Pb, Mo's fitted energy, black P (measured enthalpies usually start from red P or else from white P, which lies higher) and O₂'s fitted energy.", "Our list of phases has no other structure of this formula, so none was compared.", "The gap in r²SCAN+U may be too narrow, but a U on Mo or W can also open a gap in a crystal that is really a metal.", "r²SCAN+U can choose the wrong magnetic order, or give one to a crystal that really has none.", "A U can give moments to a compound with one d electron that really has none, as it does the metal SrVO₃, and VO₂, whose ions really pair."], "caution": "Some of these results are doubtful; see the notes after them.", "structure": {"cell": {"a": 8.408, "b": 6.447, "c": 10.673, "beta": 112.71}, "sites": [["Pb", "2e", -0.0002, 0.25, 0.2376], ["Mo", "2e", 0.3367, 0.25, 0.8765], ["Mo", "2e", 0.7452, 0.25, 0.512], ["Mo", "2e", 0.7596, 0.25, 0.8324], ["P", "2e", 0.3453, 0.25, 0.5629], ["P", "2e", 0.3781, 0.25, 0.1993], ["O", "2e", 0.2746, 0.25, 0.6749], ["O", "2e", 0.4384, 0.25, 0.0808], ["O", "2e", 0.533, 0.25, 0.3329], ["O", "2e", 0.5426, 0.25, 0.6193], ["O", "2e", 0.5583, 0.25, 0.8856], ["O", "2e", 0.8693, 0.25, 0.7033], ["O", "2e", 0.8943, 0.25, 0.4427], ["O", "2e", 0.9266, 0.25, 0.9853], ["O", "4f", 0.219, 0.0255, 0.8644], ["O", "4f", 0.2595, 0.0635, 0.1904], ["O", "4f", 0.2717, 0.062, 0.4695]], "relaxed_in": "r²SCAN+U (U = 2.7 eV on Mo)", "before_relaxation": {"source": "a calculated one from the Materials Project", "space_group": "P2_1/m", "cell": {"a": 8.574, "b": 6.528, "c": 10.843, "beta": 112.98}, "sites": [["Pb", "2e", 0.0061, 0.25, 0.2385], ["Mo", "2e", 0.3341, 0.25, 0.8761], ["Mo", "2e", 0.744, 0.25, 0.5108], ["Mo", "2e", 0.7541, 0.25, 0.8316], ["P", "2e", 0.3449, 0.25, 0.564], ["P", "2e", 0.3791, 0.25, 0.1989], ["O", "2e", 0.2765, 0.25, 0.6757], ["O", "2e", 0.4368, 0.25, 0.0805], ["O", "2e", 0.5342, 0.25, 0.3307], ["O", "2e", 0.5405, 0.25, 0.6188], ["O", "2e", 0.5575, 0.25, 0.888], ["O", "2e", 0.8687, 0.25, 0.7038], ["O", "2e", 0.8962, 0.25, 0.4437], ["O", "2e", 0.9247, 0.25, 0.985], ["O", "4f", 0.215, 0.0255, 0.8623], ["O", "4f", 0.2616, 0.0645, 0.1912], ["O", "4f", 0.2701, 0.0631, 0.4709]]}}, "values": {"formation_energy_eV_per_atom": -2.134, "energy_above_hull_meV_per_atom": 5, "band_gap_eV": 1.8, "gap_is_direct": false, "least_direct_gap_eV": 1.83, "density_g_per_cm3": 4.86, "volume_Å3_per_atom": 13.34, "magnetic_order": "ferrimagnetic", "kind_of_order_is_decided_in_this_method": true, "net_moment_μB_per_formula_unit": 0.0, "formation_energy_with_spin_orbit_eV_per_atom": -2.115, "band_gap_with_spin_orbit_eV": 1.78, "dimensions_of_bonding": 3, "is_polar": false, "nearest_neighbours_Å": {"P–O": 1.52, "Mo–O": 1.68, "Pb–O": 2.49}, "neighbours": {"Pb": "8 O at 2.49 to 2.91 Å [2 more O at 3.39 Å]", "Mo1": "5 O (2 at 1.73, 1 at 1.83 and 2 at 2.01 Å) [MoO₅ trigonal bipyramid]", "Mo2 and Mo3": "6 O (1 at 1.68 to 1.69, 4 at 1.90 to 2.05 and 1 at 2.30 to 2.39 Å) [MoO₆ octahedron, uneven bonds, angles 72 to 106°]", "P1 and P2": "4 O at 1.52 to 1.54 Å", "O1, O2 and O3": "1 P at 1.52 to 1.53 Å and 1 Mo at 2.01 to 2.05 Å (P–O–Mo 139 to 179°)", "O4": "1 P at 1.53 Å and 2 Mo at 2.30 and 2.39 Å", "O5": "2 Mo at 1.83 and 1.98 Å (162° apart)", "O6": "2 Mo at 1.90 and 1.93 Å (123° apart)", "O7, O8 and O9": "1 Mo at 1.68 to 1.73 Å and 1 Pb at 2.49 to 2.66 Å (Mo–O–Pb 143 to 159°)", "O10 and O11": "1 P at 1.54 Å, 1 Mo at 2.03 Å (P–O–Mo 138 to 143°) and 1 Pb at 2.71 to 2.91 Å"}, "shortest_distances_of_other_pairs_Å": {"Mo–Mo": 3.37}, "lowest_mixture_of_other_formulas": [{"formula": "MoO(PO4)", "space_group": "P4/n", "share_of_atoms": 0.7, "formation_energy_eV_per_atom": -2.251, "structure_is_from": "the Materials Project"}, {"formula": "PbMoO4", "space_group": "I4_1/a", "share_of_atoms": 0.3, "formation_energy_eV_per_atom": -1.881, "structure_is_from": "the Materials Project"}], "energy_above_that_mixture_meV_per_atom": 5}, "notes_on_the_results": {"notes": ["Through its 8 O, Pb shares edges with 2 P, and corners with 8 Mo. Through its 5 O, Mo1 shares corners with 2 Pb, 1 Mo (Mo–O–Mo 162°) and 2 P. Through its 6 O, Mo2 shares an edge with 1 Mo, and corners with 3 Pb and 4 P. Through its 6 O, Mo3 shares an edge with 1 Mo, and corners with 3 Pb, 1 Mo (Mo–O–Mo 162°) and 3 P. Through its 4 O, P1 shares an edge with 1 Pb, and corners with 5 Mo. Through its 4 O, P2 shares an edge with 1 Pb, and corners with 4 Mo.", "The relaxed crystal is itself among the listed phases, one from the Materials Project, and the Materials Project or the COD lists a sample in its space group.", "Its opposed Mo moments are equal, as in an antiferromagnet, and it counts as ferrimagnetic only because no symmetry relates their sites.", "Occupations of the d shells' natural orbitals, out of 1 for each spin, with U = 2.7 eV on Mo: Mo1, majority 0.44, 0.42, 0.37 × 2, 0.34 and minority 0.43, 0.42, 0.37 × 2, 0.34; Mo2, majority 0.97, 0.41, 0.38, 0.35, 0.31 and minority 0.38, 0.34, 0.30 × 2, 0.21; Mo3, majority 0.96, 0.40, 0.37, 0.35, 0.32 and minority 0.38, 0.33, 0.31, 0.30, 0.21.", "The electrons with a U may settle in several states, and this is the lowest that a search found in this cell.", "The band gap is indirect, from the zone-boundary point k = (0.5, 0, 0) to the zone-boundary point k = (0.5, 0.5, −0.5). Both edges of the gap belong to the spin of the negative moments. The least direct gap within one spin lies at the zone-boundary point k = (0.5, 0, 0). Here k is in the reciprocal axes of the conventional cell.", "A U works against bonds between atoms of Mo or W, and favours moments in their place. In our tests the U stretched the Mo–Mo pairs of four halides 0.6 to 0.7 Å beyond their measured lengths, which r²SCAN alone missed by 0.2 to 0.3. It stretched two other crystals' by 0.2, and left several as they were. In this crystal, atoms of Mo or W have moments, and their polyhedra share edges or faces. Not all such neighbours really bond. But if these do, their moments, their couplings and the gap may be false, and a form with shorter bonds may be more stable. An oxide may also seem much more stable than it is: of 36 with such moments, the U lowered the energy above the hull in 28, and by over 100 meV per atom in 11."]}, "run_times": {"relaxation_and_ground_state": ["The learned potential PET-MAD, first guess at the structure, which DFT may not use (40 atoms): 18 s on 4 vCPUs (AMD EPYC).", "Our DFT code, r²SCAN+U single point, 32 runs (spin-polarised): from 9 s (40 atoms, 12 k-points, light settings) to 49 s (80 atoms, 9 k-points, light settings) on 16 vCPUs, summing to 13 min.", "Our DFT code, r²SCAN+U single point (40 atoms, 12 k-points, light settings): 21 s on 4 vCPUs (Intel Xeon).", "Our DFT code, r²SCAN+U search for the lowest filling of the orbitals, 2 runs (40 atoms, 9 k-points, spin-polarised, light settings): 61 s to 7.5 min each on 4 vCPUs (Intel Xeon).", "Our DFT code, r²SCAN+U relaxation, 6 runs (spin-polarised): from 33 s (40 atoms, 72 k-points, 2 steps) to 1.9 min (80 atoms, 12 k-points, 10 steps) on 16 vCPUs, summing to 7.5 min.", "Our DFT code, r²SCAN+U single point with band energies, 4 runs (40 atoms, spin-polarised): from 25 s (12 k-points, bands at 19 k-points) to 2.9 min (72 k-points, bands at 54 k-points) on 16 vCPUs (Intel Xeon), summing to 6.8 min.", "Our DFT code, r²SCAN+U+SOC single point with band energies (40 atoms, 12 k-points, bands at 19 k-points): 1.7 min on 16 vCPUs (Intel Xeon).", "Together these used 8.3 vCPU-hours."]}}